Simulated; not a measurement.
{"formula": "Y2MgS4", "space_group": "Fd-3m", "property": "self-trapping of a carrier as a small polaron", "of": {"carrier": "hole"}, "method": {"name": "r²SCAN supercell at one k-point, searched from several distortions in PBEsol, with the carrier's self-interaction avoided by taking its energy from an orbital of the distorted, neutral cell and its forces from a run with a twentieth of it, and corrected for the cell's size", "program": "VASP 6.6.1, with our DFT code for the permittivities, and pydefect 0.10.1 for the correction", "known_error": "In 34 cases in oxides and halides, of which only three were free holes, it agreed with measurement on whether a carrier traps itself."}, "notes": ["A starting distortion around a single atom was calculated for S, and for no other element.", "The remaining notes are on the crystal's structure and ground state.", "The gap in r²SCAN is typically 20 to 30% too narrow, by our tests."], "caution": "Some of these results are doubtful; see the notes after them.", "structure": {"origin_choice": 2, "cell": {"a": 11.141}, "sites": [["Y", "16c", 0, 0, 0], ["Mg", "8b", 0.375, 0.375, 0.375], ["S", "32e", 0.2456, 0.2456, 0.2456]], "relaxed_in": "r²SCAN", "starting_structure": "a calculated one from the Materials Project"}, "values": {"trapping_energy_eV": 0.0}, "ground_state": {"method": "r²SCAN", "program": "our DFT code", "energy_above_hull_meV_per_atom": 11, "magnetic_order": "none"}, "notes_on_the_results": {"notes": ["The supercell has 56 atoms, and its images lie 11.1 Å apart. In that cell, at one mean-value k-point, away from Γ, VASP relaxed three starting distortions with PBEsol, and then with r²SCAN the two lowest that stayed localised. In r²SCAN, at that k-point, the undistorted cell's highest filled orbital is 88% on S and 12% on Y, counting only what lies within spheres about the atoms.", "No self-trapped hole was found. Held on a single S (one with 1 Mg and 3 Y neighbours), it costs 0.00 eV more than a free hole at the valence-band top, and is on the verge of spreading out. So the trapping energy is given as 0, though that cost is within this method's error. A large polaron, wider than the cell, isn't ruled out."]}, "run_times": {"this_property": ["Our DFT code, r²SCAN single point (14 atoms, 3×3×3 k-mesh): 5 s on 4 vCPUs (Intel Xeon).", "Our DFT code, r²SCAN DFPT Γ-point phonons, permittivity and Born charges with their ground state (14 atoms, 4×4×4 k-mesh, further k-points of its own for the field's response): 35 s on 16 vCPUs (AMD EPYC).", "pydefect, finite-size charge corrections, 5 runs: 3 to 4 s each on 4 vCPUs (AMD EPYC), summing to 17 s."]}}